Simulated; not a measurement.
{"material": "amorphous Hf₄₆Ti₃₇Zr₁₇ oxide", "family": "amorphous high-κ oxides", "design": {"base": "Hf", "second": "Zr", "second_percent": 17, "third": "Ti", "third_percent": 37, "fourth": null, "fourth_percent": 0, "nitrogen": 0}, "nominal_atomic_percent": {"Hf": 15.33, "O": 66.67, "Ti": 12.33, "Zr": 5.67}, "method": "The learned potential PET-MAD-S 1.6 cooled 6 melts of about 100 atoms (starting temperature 3900 to 4400 K) at 86 to 98 K/ps, with its pressure corrected to DFT's, to 45% of their starting temperature, and then to 300 K in a few ps. r²SCAN+rVV10 then relaxed each glass's atoms and volume at 0 K. Springs kept the hot anions from pairing. So fast a quench leaves more disorder than a real glass has, and the composition may really crystallise or unmix. VASP then calculated the cells in r²SCAN+rVV10 at one k-point, without spin. A cell counts as relaxed if no force is over 0.15 eV/Å. A learned potential proposes how the ions follow a strain or a field, and directions in which it slides are pinned. That can leave one cell's modulus a fifth too high. The moduli are Voigt's averages, an upper bound. Neighbours are counted within 1.32 times the cation's usual distance to its three nearest anions, and their means are over the cations. The mean bond length averages each kind of bond's median. The formation energy is from the elements' crystals and molecules, whose runs had their own cutoff and k-meshes, with no correction. The electrons' responses are plain r²SCAN's. The spectrum is of independent electrons on a finer mesh, with the empty bands raised by HSE06's shift. Tauc's line is fitted where α is 30,000 to 200,000 per cm, and no gap is given where it ends well below the cells' lowest transitions. The index is at 633 nm, from ε∞ in a finite field, with that spectrum's dispersion.", "check_against_measurements": {"summary": "Against measurements on dense films and bulk glasses of oxides and oxynitrides, this method's mean error, and its root-mean-square error in a change, were: density 1% low and 5% (45 cases); Young's modulus 18% low and 21% (29 cases); index 1% high and 3% (34 cases); dielectric constant κ 3% low and 37% (76 cases); Tauc gap 13% low and 23% (31 cases, and 1 with no value). Over amorphous materials of all sorts, they were 1% high and 2% for 50 bond lengths, and 1% high and 13% for 53 coordination numbers. No formation energy or thermal conductivity was compared.", "properties": {"density": {"bar": "met", "least_change_taken_as_resolved": "12%"}, "Young's modulus": {"bar": "missed, with an error in a change of 21% (23% among films), against a bar of 11% and 64% for predicting no change", "least_change_taken_as_resolved": "26%"}, "refractive index": {"bar": "missed, with an error in a change of 4.1% among films, against a bar of 3.5% and 19% for predicting no change", "least_change_taken_as_resolved": "7%"}, "dielectric constant κ": {"bar": "missed, with an error in a change of 37% (45% among films), against a bar of 15% and 90% for predicting no change", "least_change_taken_as_resolved": "57%"}, "Tauc gap": {"bar": "missed, with an error in a change of 23%, against a bar of 9% and 39% for predicting no change", "least_change_taken_as_resolved": "26%"}, "mean bond length": {"bar": "missed, with an error in a change of 2.7% among films, against a bar of 2% and 22% for predicting no change", "least_change_taken_as_resolved": "4%"}, "mean coordination number": {"bar": "missed, with an error in a change of 13% (15% among films), against a bar of 10% and 69% for predicting no change", "least_change_taken_as_resolved": "17%"}}}, "density_g_per_cm3": {"mean": 6.864, "standard_error": 0.063, "cells": 6}, "youngs_modulus_gpa": {"mean": 136.445, "standard_error": 4.525, "cells": 6}, "refractive_index": {"mean": 2.224, "standard_error": 0.016, "cells": 4}, "static_dielectric_constant": {"mean": 23.508, "standard_error": 0.824, "cells": 4}, "tauc_gap_ev": {"mean": 4.309, "standard_error": 0.054, "cells": 4}, "mean_coordination": {"mean": 6.22, "standard_error": 0.055, "cells": 6}, "mean_bond_length_angstrom": {"mean": 2.063, "standard_error": 0.005, "cells": 6}, "formation_energy_ev_per_atom": {"mean": -3.547, "standard_error": 0.003, "cells": 6}, "reuss_lower_bound_on_youngs_modulus_gpa": 122.565, "neighbours": {"Hf": {"O": {"number": 6.587, "median_distance_angstrom": 2.119}}, "O": {"Hf": {"number": 1.515, "median_distance_angstrom": 2.119}, "Ti": {"number": 1.025, "median_distance_angstrom": 1.936}, "Zr": {"number": 0.57, "median_distance_angstrom": 2.143}}, "Ti": {"O": {"number": 5.541, "median_distance_angstrom": 1.936}}, "Zr": {"O": {"number": 6.706, "median_distance_angstrom": 2.143}}}, "spectrum": {"note": "Near and below the gap it includes the defect states that so fast a quench leaves.", "photon_energy_ev": [3.3, 3.8, 4.3, 4.8, 5.3, 5.8, 6.3, 6.8, 7.3], "epsilon_2": [0.0, 0.0, 0.021, 0.582, 2.004, 3.487, 4.057, 4.281, 4.844]}, "notes_on_the_results": {"remarks": ["HSE06's highest filled and lowest empty levels at Γ, which may be a defect's, lie 4.32, 4.49, 4.14, 4.51 eV apart in the cells. It puts the six levels on each side of the gap 1.21 eV further apart, on average, than r²SCAN does.", "Tauc's line is fitted to the cells' mean r²SCAN spectrum of independent electrons, raised by that much, where α is 30,000 to 200,000 cm⁻¹. α first reaches 10,000 cm⁻¹ at 4.50 eV and 100,000 cm⁻¹ at 5.00 eV.", "The cells' own indices are 2.234, 2.193, 2.263, 2.208, and those cells' mean density is 6.848 g/cm³."]}, "run_times": ["melt and quench on the learned potential PET-MAD-S 1.6 (with VASP's single points, to correct its pressure), 6 runs (99 to 102 atoms): 8,300 to 8,974 s each on 4 vCPUs (AMD EPYC).", "r²SCAN+rVV10 relaxation in VASP, 6 runs (99 to 102 atoms): 326 to 1,953 s each on 16 vCPUs (AMD EPYC, Intel Xeon).", "r²SCAN response to a field in VASP, 4 runs (99 to 102 atoms): 824 to 1,696 s each on 16 vCPUs (AMD EPYC, Intel Xeon).", "r²SCAN+rVV10 force constants in VASP, 4 runs (99 to 102 atoms): 749 to 1,368 s each on 16 vCPUs (AMD EPYC).", "r²SCAN+rVV10 elastic constants in VASP, 6 runs (99 to 102 atoms): 1,160 to 1,678 s each on 16 vCPUs (AMD EPYC, Intel Xeon).", "HSE06 levels in VASP, 4 runs (99 to 102 atoms): 119 to 344 s each on 16 vCPUs (AMD EPYC, Intel Xeon).", "r²SCAN optical spectrum in VASP, 4 runs (99 to 102 atoms): 683 to 1,109 s each on 16 vCPUs (AMD EPYC, Intel Xeon)."]}